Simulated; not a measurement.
{"step": "HCOOH* → HCOO* + H*", "covered_by": "Me-amd*, 4 in the cell, or 2.5 a nm²", "abbreviations": {"Me-amd": "N,N'-dimethylacetamidinate, C4H9N2"}, "face": "Ir(111)", "about": "Part of a network of reactions for the thermal atomic layer deposition of Ir on itself. The slab was cut from the crystal at rev-vdW-DF2's lattice (a = 3.859 Å), and is 11.1 Å thick, with its lowest 67% of atoms held. In rev-vdW-DF2's tests of this slab with Cl, CO and an adatom, a finer k-mesh than the energies' moved an energy of adsorption by up to 0.02 eV (1.0%), a wider cell (where the site was the same) by 0.05 eV (2.3%), and more held layers by 0.06 eV (2.9%), where the percentages are of those energies' mean size.", "method": "Plane-wave PAW DFT in our DFT code. rev-vdW-DF2 made the structures and vibrations, from starts that learned potentials proposed, and r²SCAN+rVV10, optB88-vdW and RPBE are single points on those structures. optB88-vdW is close kin to rev-vdW-DF2, so their agreement shows little. RPBE has no dispersion, so it binds large fragments too weakly, to the slab and to each other. A star marks what is adsorbed. Energies are electronic, with no zero-point energy unless they say so. PET-MAD ran with D3 dispersion. The slab is Ir150, with its lowest 100 atoms held, in a cell of 1.61 nm² by 30 Å, with a dipole correction. Its k-mesh is 2×2 shifted for structures and 3×3 shifted for energies, which are extrapolated from a Gaussian smearing of 0.2 eV. Each energy had a search for lower electronic states. rev-vdW-DF2's also tested for a magnet, and the other methods have spin only where it found one. In a bond or a structure the slab's atoms are marked (s) and the layer's (l), and z is from the slab's highest atom under the layer alone. Atoms count as bonded within 1.22 times the sum of their covalent radii plus 0.1 Å, and hollows of different stacking aren't told apart. Wavenumbers are with the slab held still, so by the reduced mass the stretch of a bond to one of its atoms is too low, by up to about half where that atom is much the lighter. The layer is held still too, so the stretch of a heavy atom's bond to one of its light atoms can be several times too low. The layer's copies are spectators, and whatever the equation names is added to them. Every structure has that same count, which stay whole on the slab but are arranged anew, and its energy is taken against the layer alone, as its own search arranged it, which needn't be the lowest way. What is added can squeeze the spectators into the rest of a small cell, which can cost more than on a wide face at this coverage. Only a metal atom that is added, bare or in a complex, may bond to spectators, and not if one of its ligands is their like. Any other bond to one counts as another species, and so as another step. Whether such a layer would form, or last at a process's temperature, isn't tested here. Each reactant and product is at its lowest found, in a cell of its own with the whole layer.", "the_layer_alone_in_rev-vdW-DF2": {"copies_by_their_bonds": {"N to 1 Ir (×2)": 4}}, "search": "The learned potential PET-MAD began 18 scans and 40 guesses with the bonds half made, tried tops in 64 further arrangements of the spectators, and refined the lowest. DFT tried 3 of its lowest paths, and a lower one may exist. Moves between sites, of the spectators too, are taken to be faster than the step.", "known_errors": ["Against 15 barriers of small molecules on Ru, Rh, Ir and NiAl, derived from measurements (three are those of functionals that match molecular beams, one of them RPBE), the mean absolute error was 0.41 eV (46% of the mean size) in rev-vdW-DF2, 0.50 (55%) in r²SCAN+rVV10, 0.35 (39%) in optB88-vdW and 0.16 (18%) in RPBE. On average rev-vdW-DF2 put the 7 from the gas 0.56 eV (77%) too low, the 5 splittings on the surface 0.29 eV (31%) too low and the 3 recombinations 0.28 eV (22%) too high. In rev-vdW-DF2, 29 differences between them of over 0.2 eV (0.87 on average) were 58% off, and 86% had the right sign. So rev-vdW-DF2 missed our pass mark (0.2 eV and 25%, with differences under 50% off and 85% right in sign). RPBE met it. Trends between faces are barely tested. No measured case had a halogen, a precursor or a large ligand, or was on Mo or a silicide.", "That check is of clean faces. Among spectators only two values were checked, water's binding among O on Ru and CO's barrier to burning among O on Rh (with 0.44 of a layer, against the measured 0.5), and the mean absolute error was 0.18 eV (20% of the mean size) in rev-vdW-DF2, 0.33 (37%) in r²SCAN+rVV10, 0.18 (21%) in optB88-vdW and 0.27 (30%) in RPBE. These are too few for a pass.", "A lower arrangement may exist. A fragment that is no step's reactant has seldom had such a start.", "Of 161 random states and tops on covered faces, a search twice as long from another seed found one lower by over 0.1 eV for 29 (18%), by 1.12 eV at most, and only a higher one for 25. It found one for 1 of the 2 that had none.", "In 14 random cases with no spin in the narrower cells, VASP's r²SCAN+rVV10 gave the saddles' heights over their two ends within 0.008 eV of this program's on average (1.0% of their mean size), and 0.04 eV at worst."], "outcome": "The top is a saddle that was converged on DFT's forces, with a negative curvature along its mode. DFT relaxations from its two sides gave the structures before and after it. Those could stop at 0.05 eV/Å, so either may be a shelf and no true minimum.", "top_above_the_reactants_eV": {"covered": {"rev-vdW-DF2": 0.39, "r²SCAN+rVV10": 0.28, "optB88-vdW": 0.42, "RPBE": 0.84, "range": "0.56 eV, 116% of their mean size (0.14 eV without RPBE)"}, "clean": {"rev-vdW-DF2": 0.39, "r²SCAN+rVV10": 0.41, "optB88-vdW": 0.37, "RPBE": 0.43}}, "top_above_the_free_molecule_eV": {"covered": {"rev-vdW-DF2": -0.47, "r²SCAN+rVV10": -0.65, "optB88-vdW": -0.54, "RPBE": 0.5, "range": "1.15 eV, 213% of their mean size (0.18 eV without RPBE)", "signs": "differ, but only by RPBE's"}, "clean": {"rev-vdW-DF2": -0.35, "r²SCAN+rVV10": -0.55, "optB88-vdW": -0.38, "RPBE": 0.37}}, "top_above_the_products_eV": {"covered": {"rev-vdW-DF2": 0.87, "r²SCAN+rVV10": 1.06, "optB88-vdW": 0.88, "RPBE": 0.76, "range": "0.30 eV, 34% of their mean size (0.19 eV without RPBE)"}, "clean": {"rev-vdW-DF2": 1.01, "r²SCAN+rVV10": 1.2, "optB88-vdW": 1.0, "RPBE": 0.85}}, "reaction_energy_eV": {"covered": {"rev-vdW-DF2": -0.49, "r²SCAN+rVV10": -0.78, "optB88-vdW": -0.46, "RPBE": 0.09, "range": "0.87 eV, 191% of their mean size (0.32 eV without RPBE)", "signs": "differ, but only by RPBE's"}, "clean": {"rev-vdW-DF2": -0.62, "r²SCAN+rVV10": -0.78, "optB88-vdW": -0.63, "RPBE": -0.43}}, "rise_of_the_top_from_the_clean_face_eV": {"rev-vdW-DF2": -0.12, "r²SCAN+rVV10": -0.1, "optB88-vdW": -0.16, "RPBE": 0.13, "range": "0.29 eV, 227% of their mean size (0.06 eV without RPBE)", "signs": "differ, but only by RPBE's"}, "rates": {"about": "By transition-state theory, at kT/h over the highest in free energy of the top and the two sides, with no tunnelling, diffusion or count of equivalent paths. Where two fragments meet, a constant is per site, and is to be multiplied by both coverages. The adsorbate's atoms vibrate harmonically on a rigid slab, with imaginary modes and those under 50 cm⁻¹ raised to that, which understates the entropy of what is loosely bound. They leave out the layer's own vibrations and the entropy of its arrangements.", "°C": [200, 300, 400], "forward": {"rev-vdW-DF2_zero_point_change_to_the_top_eV": -0.15, "rev-vdW-DF2_prefactor_over_the_top_at_300_°C_per_s": "1.5e+11", "log10_rate_constant_per_s": {"rev-vdW-DF2": [8.6, 9.1, 9.4], "r²SCAN+rVV10": [9.7, 10.0, 10.2], "optB88-vdW": [8.2, 8.8, 9.1], "RPBE": [3.7, 5.0, 6.0], "range": [6.0, 5.0, 4.2], "range_without_RPBE": [1.5, 1.2, 1.1]}}, "backward": {"rev-vdW-DF2_zero_point_change_to_the_top_eV": -0.09, "rev-vdW-DF2_prefactor_over_the_top_at_300_°C_per_s": "1.5e+13", "log10_rate_constant_per_s": {"rev-vdW-DF2": [4.8, 6.3, 7.4], "r²SCAN+rVV10": [2.8, 4.6, 5.9], "optB88-vdW": [4.7, 6.2, 7.3], "RPBE": [6.0, 7.3, 8.2], "range": [3.2, 2.7, 2.3], "range_without_RPBE": [2.0, 1.7, 1.5]}}, "from_the_gas": {"about": "Of an ideal gas that is trapped at every collision, and then either leaves or takes this step, on 15 sites a nm². It assumes a free way to where the path begins, which may be a ready hole in the layer, so the real chance may be orders of magnitude lower.", "collisions_per_site_and_s_at_10_Pa": [12000.0, 11000.0, 10000.0], "log10_chance_per_collision_if_the_way_in_is_free": {"rev-vdW-DF2": [0.0, 0.0, -0.2], "r²SCAN+rVV10": [0.0, 0.0, 0.0], "optB88-vdW": [0.0, 0.0, -0.1], "RPBE": [-8.4, -7.6, -7.0], "range": [8.4, 7.6, 7.0], "range_without_RPBE": [0.0, 0.0, 0.2]}}}, "in_rev-vdW-DF2": {"apart": {"HCOOH*": "no bond to the slab", "H*": "H to 1 Ir", "HCOO*": "O to 1 Ir (×2)"}, "along_the_path": {"before": {"eV_against_the_top_on_the_structures_mesh": -0.07, "parting_O4–H5_Å": 1.05, "bonded": "O to 1 Ir"}, "top": {"eV_against_the_top_on_the_structures_mesh": 0.0, "parting_O4–H5_Å": 1.26, "bonded": "O to 1 Ir; H to 1 Ir"}, "after": {"eV_against_the_top_on_the_structures_mesh": -0.88, "parting_O4–H5_Å": 2.81, "bonded": "O to 1 Ir (×2); H to 1 Ir"}}, "at_the_top": {"bonds_to_the_slab_Å": {"O1–Ir(s)": [2.17], "H5–Ir(s)": [1.84]}, "own_bonds_Å": {"O1–C2": 1.25, "C2–H3": 1.11, "C2–O4": 1.27}, "bader_charge_e": -0.24, "bader_charges_e": {"O1": -1.1, "C2": 1.59, "H3": 0.03, "O4": -1.09, "H5": 0.33}, "work_function_eV": {"the_layer_alone": 3.1, "with_it": 3.06}, "wavenumbers_cm-1": "923i 96 121 150 242 291 323 698 755 956 1037 1294 1342 1598 2859", "to_the_nearest_spectators_Å": ["O1–H(l) 2.88", "O1–C(l) 2.95", "O4–N(l) 3.10"], "structure_Å": "O1 0.00 0.00 2.11; C2 -0.63 -0.65 2.97; H3 -0.56 -0.26 4.01; O4 -1.35 -1.70 2.84; H5 -1.34 -2.09 1.64; Ir(s) 0.08 -0.29 -0.05; Ir(s) -1.27 -2.69 -0.09; H(l) -0.41 2.69 3.07; C(l) 2.38 -1.64 2.68; N(l) -4.21 -2.58 2.04"}}, "notes": ["HCOOH* is bound differently on the clean face (O to 1 Ir), so the two faces' values are of unlike states.", "Some of the clean face's values are from a cell of another width."], "doubts": ["The barrier to getting through the layer from the gas has no estimate here, and may be what limits this step."], "run_times": ["a search for a fragment's layers with the learned potential PET-MAD (270 atoms): 10,262 s on 16 vCPUs (AMD EPYC).", "anneals by molecular dynamics, and relaxations with a learned potential, and not DFT (210 atoms): 48 s on one shared H100.", "relaxations with a learned potential, and not DFT (210 atoms): 1 s on one shared H100.", "rev-vdW-DF2 relaxation of a slab in our DFT code, 4 runs (210 atoms): 426 to 557 s each on 16 vCPUs (AMD EPYC).", "rev-vdW-DF2 single point on a slab in our DFT code, with a search for lower electronic states, 2 runs (210 to 215 atoms): 1,086 to 1,405 s each on 32 vCPUs (Intel Xeon).", "a search for a fragment's poses with the learned potential PET-MAD (155 atoms): 1,364 s on 16 vCPUs (AMD EPYC).", "a search for a step's saddles with the learned potential PET-MAD, 2 runs (155 to 215 atoms): 2,562 to 3,084 s each on 16 vCPUs (AMD EPYC, Intel Xeon).", "a search for a fragment's poses among spectators with the learned potential PET-MAD (215 atoms): 1,795 s on 16 vCPUs (AMD EPYC).", "rev-vdW-DF2 search for a saddle and its ends in our DFT code, with the learned potential PET-MAD choosing the steps (215 atoms): 2,601 s on 16 vCPUs (AMD EPYC).", "r²SCAN+rVV10 single point on a slab in our DFT code, with a search for lower electronic states, 2 runs (210 to 215 atoms): 382 to 612 s each on 32 vCPUs (AMD EPYC, Intel Xeon).", "optB88-vdW single point on a slab in our DFT code, with a search for lower electronic states, 2 runs (210 to 215 atoms): 184 to 194 s each on 32 vCPUs (Intel Xeon).", "RPBE single point on a slab in our DFT code, with a search for lower electronic states, 2 runs (210 to 215 atoms): 151 to 217 s each on 32 vCPUs (AMD EPYC, Intel Xeon).", "rev-vdW-DF2 single point on a slab in our DFT code, with a search for lower electronic states (210 atoms): 254 s on 16 vCPUs (Intel Xeon).", "rev-vdW-DF2 force constants of an adsorbate by finite differences in our DFT code (215 atoms): 4,248 s on 16 vCPUs (Intel Xeon)."]}